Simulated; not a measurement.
{"material": "Ni₂Si on AlAs(110)", "family": "semiconductors under one contact", "design": {"semiconductor": "AlAs", "face": "(110)", "contact": "Ni2Si"}, "name": "Ni₂Si on AlAs(110)", "semiconductor": "AlAs", "semiconductor_face": "(110)", "contact": "Ni2Si", "contact_structure": "Co₂Si type", "contact_space_group": "Pnma", "spin": "none, so any magnetic order is left out", "terminating_element": null, "segregated_element": null, "method": "Periodic cells of alternating semiconductor and contact, each with two interfaces and its own orientation of the contact, which takes the strain. The learned potential PET-MAD chose each cell's endings and arrangement. Our DFT code then relaxed all but the semiconductor's middle in r²SCAN (PAW, 480 eV). A barrier joins r²SCAN's Fermi level to the bulk's HSE06 band edges through the electrostatic potential in that middle, with spin–orbit coupling in the valence edge. It and the interface energy are means of the cell's two interfaces. The interface energy is against the bulk semiconductor and the strained contact, whose strain energy is the learned potential's, at the chemical potentials given, which are in the middle of any range that is left free, and against the pure element for any added atoms. That with no reservoir has each cell at the potentials that favour it least, of those that the two crystals allow. A relaxation has settled once its forces are under 0.12 eV/Å and the next step promises under 0.03 eV, or once they are under 0.35 eV/Å and two steps have gained under 0.03 eV.", "check_against_measurements": {"summary": "The calculated electron barriers were compared with 84 published values, for cleanly laid metals and a few silicides on 16 semiconductors, and their difference between two semiconductors under one contact was 0.42 eV off (root mean square), or 0.38 eV without two partly finished cases. Diamond, SiC, GaN and ZnO were then set aside, as their barriers had been 0.6 to 1.2 eV off in separate checks of changing the contact, and on the other eleven it was 0.30 eV off, against 0.58 eV for predicting none, with barriers that were 0.16 eV too low on average, and nearly 0.4 eV on ZnS, ZnTe and CdTe. The difference between two contacts on one III–V crystal was worse than predicting none, and so was that between two nitrides or other such compounds on Si or Ge. On Ge, counting a later comparison, six of the seven contacts that were calculated under 0.35 eV measure 0.49 to 0.60. The ordered alloys, InAs, GaSb, AlSb, AlP, BP, BAs, BeTe, CdSe, the polar faces of CdS, compound contacts on any of these but Si and Ge, hole barriers, interface energies and the effect of changing the face are unchecked.", "properties": {"electron barrier": {"bar": "missed, with an error in a change of 0.42 eV, against a bar of 0.40 and 1.50 for predicting no change, once two partly finished cases are counted", "least_change_taken_as_resolved": "0.45 eV"}}, "failed": {"a barrier's change between two contacts on one III–V crystal": "an error in a change of 0.22 eV, against a bar of 0.40 and 0.17 for predicting no change", "a barrier's change between two nitrides or other such compounds on Si or Ge": "an error in a change of 0.36 eV, against a bar of 0.40 and 0.26 for predicting no change"}}, "notes": ["arsenic's chemical potential is against its layers as r²SCAN relaxed them, which lie much further apart than in grey arsenic", "every interface is clean and at 0 K; the search lets the outer 3 to 4 Å of each crystal mix, which for a reactive metal can take up most or all of the contact, as that may be only 11 Å thick", "the search is short and can miss the lowest arrangement, and the barriers have no image lowering or band bending", "the k-mesh is shifted to leave out the zone's centre, so states at a band's very edge aren't sampled; a negative barrier means that the Fermi level lies in the band, and its size is rough", "VASP supplied the band edges' small steps from the k-mesh to the true extrema, and the spin–orbit shift"], "electron_barrier_eV": 0.81, "hole_barrier_eV": 1.18, "hse06_band_gap_eV": 1.99, "interface_energy_J_per_m2": 1.52, "interface_energy_with_no_reservoir_J_per_m2": 1.85, "values_are": "means over the cells", "cells_without_a_result": 0, "barrier_standard_error_eV": 0.1, "barrier_standard_error_is": "from the 0.14 eV by which such a contact's cells usually scatter", "chemical_potentials_against_the_elements_eV": {"Al": -0.63, "As": -0.63, "Ni": -0.4, "Si": -0.79}, "cells": [{"contact_face": "(010)", "contact_strains_percent": [-0.4, -0.8], "area_angstrom2": 68.4, "formula": "Al39As39Ni64Si31", "electron_barrier_eV": 0.77, "hole_barrier_eV": 1.22, "interface_energy_J_per_m2": 1.58, "rough_electron_barriers_at_the_semiconductors_upper_and_lower_faces_from_the_field_in_its_middle_eV": [0.82, 0.72], "k_mesh": [4, 4, 1], "largest_force_eV_per_angstrom": 0.077, "relaxation_settled": true, "thickest_mixed_layer_angstrom": 0.0, "contact_atoms": 95, "contact_atoms_over_3.6_angstrom_from_the_semiconductors": 68, "structure_from_the_learned_potential": {"lattice_angstrom": [[4.014, 5.676, 0.0], [-8.028, 5.676, 0.0], [6.206, -0.115, 41.061]], "species": ["Ni", "Ni", "Ni", "Ni", "Ni", "Ni", "Ni", "Si", "Si", "Si", "Si", "Ni", "Ni", "Si", "Ni", "Si", "Si", "Ni", "Ni", "Ni", "Ni", "Ni", "Ni", "Al", "Al", "As", "As", "As", "Al", "As", "As", "As", "Al", "Al", "Al", "Al", "Al", "Al", "As", "As", "As", "Al", "As", "Al", "As", "Al", "As", "Al", "As", "Al", "As", "Al", "As", "Al", "As", "Al", "As", "Al", "As", "Al", "As", "Al", "As", "Al", "As", "Al", "As", "Al", "As", "Al", "As", "Al", "As", "Al", "As", "Al", "As", "Al", "As", "Al", "As", "Al", "As", "As", "As", "As", "Al", "Al", "Al", "Al", "Al", "Al", "As", "As", "As", "As", "As", "Al", "Al", "Al", "As", "Ni", "Ni", "Ni", "Ni", "Ni", "Si", "Ni", "Ni", "Si", "Si", "Si", "Ni", "Si", "Si", "Ni", "Si", "Si", "Ni", "Ni", "Ni", "Ni", "Ni", "Ni", "Ni", "Ni", "Ni", "Si", "Si", "Si", "Si", "Ni", "Ni", "Ni", "Ni", "Ni", "Ni", "Si", "Si", "Si", "Si", "Ni", "Ni", "Ni", "Ni", "Ni", "Ni", "Ni", "Ni", "Ni", "Ni", "Si", "Si", "Si", "Si", "Ni", "Ni", "Ni", "Ni", "Ni", "Ni", "Si", "Si", "Si", "Si", "Ni", "Ni", "Ni", "Ni", "Ni", "Ni", "Ni", "Ni"], "cartesian_positions_angstrom": [[-5.511, 5.128, -15.891], [-2.194, 5.861, -15.901], [1.569, 5.767, -15.872], [-0.272, 7.52, -15.828], [-4.208, 10.345, -15.8], [-2.525, 8.505, -15.801], [1.778, 3.186, -15.71], [-4.431, 7.193, -15.718], [0.141, 1.433, -15.692], [-0.418, 4.33, -15.662], [-3.526, 4.027, -15.622], [-1.904, 2.42, -15.191], [-6.154, 6.878, -14.245], [-2.737, 10.416, -14.048], [-3.98, 5.695, -13.961], [1.746, 4.611, -13.94], [-2.01, 6.937, -13.955], [-0.986, 8.969, -13.869], [0.289, 6.416, -13.775], [0.146, 2.912, -13.71], [3.389, 6.106, -13.724], [-1.772, 4.596, -13.76], [-3.918, 8.369, -13.71], [-2.08, 2.266, -12.634], [-6.008, 8.038, -12.246], [-0.074, 4.706, -12.194], [-3.718, 4.234, -12.108], [-4.386, 10.064, -11.975], [-2.18, 8.607, -11.915], [2.043, 7.207, -10.145], [-6.016, 7.017, -10.031], [-2.019, 7.11, -10.006], [-3.989, 5.616, -10.06], [0.071, 5.78, -9.975], [-4.076, 11.398, -9.908], [-2.0, 2.841, -8.051], [-6.03, 8.495, -8.031], [-2.003, 8.522, -7.993], [0.011, 4.264, -8.054], [-4.007, 4.248, -8.03], [-4.029, 9.9, -8.001], [-4.014, 5.676, -6.021], [-2.007, 7.095, -6.021], [-8.028, 5.676, -6.021], [-6.021, 7.095, -6.021], [0.0, 5.676, -6.021], [-2.007, 1.419, -6.021], [-2.007, 8.514, -4.014], [-4.014, 4.257, -4.014], [-6.021, 8.514, -4.014], [-4.014, 9.934, -4.014], [-2.007, 2.838, -4.014], [0.0, 4.257, -4.014], [-4.014, 5.676, -2.007], [-2.007, 7.095, -2.007], [0.0, 0.0, -2.007], [-6.021, 7.095, -2.007], [0.0, 5.676, -2.007], [-2.007, 1.419, -2.007], [-2.007, 8.514, 0.0], [-4.014, 4.257, 0.0], [-6.021, 8.514, 0.0], [-4.014, 9.934, 0.0], [-2.007, 2.838, 0.0], [0.0, 4.257, 0.0], [-4.014, 5.676, 2.007], [-2.007, 7.095, 2.007], [-8.028, 5.676, 2.007], [-6.021, 7.095, 2.007], [0.0, 5.676, 2.007], [-2.007, 1.419, 2.007], [-2.007, 8.514, 4.014], [-4.014, 4.257, 4.014], [2.007, 2.838, 4.014], [-4.014, 9.934, 4.014], [-2.007, 2.838, 4.014], [0.0, 4.257, 4.014], [-4.014, 5.676, 6.021], [-2.007, 7.095, 6.021], [-8.028, 5.676, 6.021], [-6.021, 7.095, 6.021], [0.0, 5.676, 6.021], [-2.007, 1.419, 6.021], [-4.004, 4.241, 8.038], [-4.037, 9.921, 8.015], [-0.002, 4.255, 8.035], [-6.033, 8.507, 8.021], [-2.016, 8.521, 8.018], [-2.003, 2.824, 8.037], [-3.982, 5.674, 10.016], [-4.038, 11.378, 9.976], [0.002, 5.706, 10.009], [-6.018, 7.02, 9.998], [-1.992, 7.114, 10.049], [1.987, 7.135, 10.098], [0.025, 4.282, 12.0], [-4.195, 9.88, 11.89], [-2.041, 2.906, 12.109], [-1.953, 8.512, 12.052], [-6.145, 8.27, 12.075], [-4.059, 4.497, 12.209], [0.003, 8.325, 13.858], [3.652, 5.626, 13.831], [-3.501, 8.656, 13.877], [0.296, 5.462, 13.989], [-0.345, 2.874, 14.096], [-1.808, 6.9, 14.12], [-4.196, 5.949, 14.116], [-2.194, 4.574, 14.174], [1.877, 7.105, 14.165], [-2.24, 10.564, 14.216], [2.244, 3.964, 14.339], [-6.204, 7.37, 14.286], [0.084, 1.304, 15.826], [-3.843, 4.292, 15.839], [-1.785, 8.756, 15.781], [-0.716, 4.606, 15.923], [-4.514, 7.625, 15.834], [-0.103, 6.89, 15.964], [-3.969, 9.864, 16.015], [2.137, 5.733, 15.995], [-2.095, 2.747, 16.024], [-2.645, 6.253, 16.122], [-5.864, 5.76, 16.184], [1.2, 3.324, 16.164], [-2.035, 4.553, 17.881], [-5.998, 7.471, 17.936], [-1.397, 6.878, 17.886], [2.613, 4.086, 17.85], [1.639, 7.074, 17.852], [-2.223, 9.93, 17.848], [-0.032, 8.725, 17.777], [4.082, 5.867, 17.839], [0.485, 5.1, 17.84], [-3.466, 8.014, 17.821], [-0.383, 2.688, 17.908], [-4.256, 5.634, 17.972], [-0.646, 4.464, 19.726], [-4.606, 7.342, 19.74], [-3.792, 4.291, 19.73], [0.29, 1.472, 19.722], [-0.006, 6.758, 19.725], [-4.004, 9.627, 19.712], [-2.554, 6.241, 19.761], [1.438, 3.452, 19.73], [-1.717, 8.608, 19.707], [2.326, 5.81, 19.703], [-2.115, 2.707, 19.717], [-6.064, 5.551, 19.746], [-2.038, 4.541, 21.572], [-6.012, 7.438, 21.61], [-1.359, 6.844, 21.61], [2.655, 4.051, 21.578], [1.726, 7.067, 21.565], [-2.246, 9.876, 21.592], [0.03, 8.639, 21.582], [4.108, 5.808, 21.561], [0.553, 5.103, 21.588], [-3.453, 7.94, 21.619], [-0.325, 2.733, 21.558], [-4.325, 5.582, 21.601], [-0.635, 4.446, 23.42], [-4.594, 7.334, 23.533], [-3.784, 4.275, 23.43], [0.271, 1.48, 23.401], [-0.053, 6.775, 23.564], [-4.024, 9.567, 23.484], [-2.557, 6.219, 23.411], [1.468, 3.428, 23.423], [-1.754, 8.604, 23.481], [2.313, 5.8, 23.356], [-2.106, 2.686, 23.444], [-6.089, 5.508, 23.462]]}, "structure_relaxed_in_r2scan": {"lattice_angstrom": [[4.014, 5.676, 0.0], [-8.028, 5.676, 0.0], [6.198, -0.134, 41.047]], "species": ["Ni", "Ni", "Ni", "Ni", "Ni", "Ni", "Ni", "Si", "Si", "Si", "Si", "Ni", "Ni", "Si", "Ni", "Si", "Si", "Ni", "Ni", "Ni", "Ni", "Ni", "Ni", "Al", "Al", "As", "As", "As", "Al", "As", "As", "As", "Al", "Al", "Al", "Al", "Al", "Al", "As", "As", "As", "Al", "As", "Al", "As", "Al", "As", "Al", "As", "Al", "As", "Al", "As", "Al", "As", "Al", "As", "Al", "As", "Al", "As", "Al", "As", "Al", "As", "Al", "As", "Al", "As", "Al", "As", "Al", "As", "Al", "As", "Al", "As", "Al", "As", "Al", "As", "Al", "As", "As", "As", "As", "Al", "Al", "Al", "Al", "Al", "Al", "As", "As", "As", "As", "As", "Al", "Al", "Al", "As", "Ni", "Ni", "Ni", "Ni", "Ni", "Si", "Ni", "Ni", "Si", "Si", "Si", "Ni", "Si", "Si", "Ni", "Si", "Si", "Ni", "Ni", "Ni", "Ni", "Ni", "Ni", "Ni", "Ni", "Ni", "Si", "Si", "Si", "Si", "Ni", "Ni", "Ni", "Ni", "Ni", "Ni", "Si", "Si", "Si", "Si", "Ni", "Ni", "Ni", "Ni", "Ni", "Ni", "Ni", "Ni", "Ni", "Ni", "Si", "Si", "Si", "Si", "Ni", "Ni", "Ni", "Ni", "Ni", "Ni", "Si", "Si", "Si", "Si", "Ni", "Ni", "Ni", "Ni", "Ni", "Ni", "Ni", "Ni"], "cartesian_positions_angstrom": [[-5.472, 5.106, -15.873], [-2.19, 5.872, -15.921], [1.554, 5.736, -15.858], [-0.264, 7.532, -15.803], [-4.149, 10.399, -15.819], [-2.526, 8.498, -15.781], [1.851, 3.185, -15.681], [-4.451, 7.174, -15.72], [0.145, 1.507, -15.689], [-0.441, 4.317, -15.652], [-3.49, 4.039, -15.581], [-1.914, 2.404, -15.205], [-6.187, 6.826, -14.25], [-2.71, 10.368, -14.034], [-3.978, 5.722, -13.903], [1.734, 4.623, -13.921], [-2.01, 6.954, -13.978], [-0.942, 8.971, -13.847], [0.29, 6.412, -13.725], [0.146, 2.903, -13.703], [3.394, 6.089, -13.741], [-1.765, 4.623, -13.766], [-3.99, 8.369, -13.746], [-2.071, 2.26, -12.644], [-6.004, 7.998, -12.258], [-0.069, 4.674, -12.179], [-3.685, 4.205, -12.097], [-4.415, 10.04, -11.968], [-2.232, 8.598, -11.937], [2.043, 7.215, -10.137], [-6.028, 7.01, -10.025], [-2.037, 7.111, -10.007], [-4.003, 5.61, -10.074], [0.064, 5.79, -9.989], [-4.084, 11.391, -9.922], [-1.998, 2.846, -8.058], [-6.032, 8.495, -8.045], [-2.004, 8.524, -8.007], [0.01, 4.275, -8.046], [-4.007, 4.254, -8.023], [-4.028, 9.905, -7.997], [-4.014, 5.676, -6.021], [-2.007, 7.095, -6.021], [-8.028, 5.676, -6.021], [-6.021, 7.095, -6.021], [0.0, 5.676, -6.021], [-2.007, 1.419, -6.021], [-2.007, 8.514, -4.014], [-4.014, 4.257, -4.014], [-6.021, 8.514, -4.014], [-4.014, 9.934, -4.014], [-2.007, 2.838, -4.014], [0.0, 4.257, -4.014], [-4.014, 5.676, -2.007], [-2.007, 7.095, -2.007], [0.0, 0.0, -2.007], [-6.021, 7.095, -2.007], [0.0, 5.676, -2.007], [-2.007, 1.419, -2.007], [-2.007, 8.514, 0.0], [-4.014, 4.257, 0.0], [-6.021, 8.514, 0.0], [-4.014, 9.934, 0.0], [-2.007, 2.838, 0.0], [0.0, 4.257, 0.0], [-4.014, 5.676, 2.007], [-2.007, 7.095, 2.007], [-8.028, 5.676, 2.007], [-6.021, 7.095, 2.007], [0.0, 5.676, 2.007], [-2.007, 1.419, 2.007], [-2.007, 8.514, 4.014], [-4.014, 4.257, 4.014], [2.007, 2.838, 4.014], [-4.014, 9.934, 4.014], [-2.007, 2.838, 4.014], [0.0, 4.257, 4.014], [-4.014, 5.676, 6.021], [-2.007, 7.095, 6.021], [-8.028, 5.676, 6.021], [-6.021, 7.095, 6.021], [0.0, 5.676, 6.021], [-2.007, 1.419, 6.021], [-4.004, 4.248, 8.029], [-4.03, 9.927, 8.005], [-0.0, 4.264, 8.033], [-6.03, 8.514, 8.027], [-2.013, 8.523, 8.029], [-2.002, 2.833, 8.04], [-3.983, 5.677, 10.022], [-4.034, 11.397, 9.962], [-0.007, 5.719, 10.019], [-6.013, 7.029, 9.979], [-2.003, 7.122, 10.042], [1.986, 7.143, 10.076], [0.018, 4.241, 11.972], [-4.18, 9.884, 11.852], [-2.048, 2.902, 12.111], [-1.968, 8.521, 12.063], [-6.106, 8.287, 12.061], [-4.072, 4.48, 12.187], [0.027, 8.4, 13.864], [3.505, 5.614, 13.776], [-3.613, 8.634, 13.85], [0.319, 5.515, 13.916], [-0.294, 2.928, 14.134], [-1.798, 6.938, 14.116], [-4.264, 5.835, 14.124], [-2.14, 4.604, 14.181], [1.868, 7.176, 14.217], [-2.398, 10.593, 14.241], [2.169, 3.944, 14.397], [-6.212, 7.342, 14.255], [0.078, 1.254, 15.782], [-3.82, 4.277, 15.84], [-1.798, 8.783, 15.772], [-0.626, 4.601, 15.899], [-4.51, 7.584, 15.79], [-0.116, 6.891, 15.958], [-4.01, 9.849, 16.014], [2.12, 5.741, 15.998], [-2.06, 2.769, 16.069], [-2.643, 6.252, 16.101], [-5.9, 5.763, 16.21], [1.234, 3.245, 16.239], [-2.008, 4.602, 17.883], [-5.982, 7.473, 17.995], [-1.428, 6.942, 17.861], [2.599, 4.137, 17.872], [1.612, 7.07, 17.853], [-2.278, 9.91, 17.838], [-0.008, 8.738, 17.785], [4.099, 5.874, 17.844], [0.482, 5.084, 17.848], [-3.506, 7.985, 17.803], [-0.401, 2.667, 17.957], [-4.271, 5.593, 17.963], [-0.644, 4.41, 19.723], [-4.564, 7.263, 19.74], [-3.734, 4.301, 19.725], [0.366, 1.461, 19.726], [-0.027, 6.711, 19.72], [-4.029, 9.561, 19.721], [-2.531, 6.254, 19.759], [1.437, 3.483, 19.744], [-1.682, 8.64, 19.689], [2.382, 5.861, 19.719], [-2.147, 2.697, 19.727], [-6.063, 5.514, 19.741], [-2.001, 4.59, 21.589], [-5.978, 7.486, 21.59], [-1.367, 6.898, 21.619], [2.642, 4.119, 21.58], [1.632, 7.07, 21.576], [-2.272, 9.85, 21.598], [0.04, 8.676, 21.579], [4.165, 5.805, 21.564], [0.546, 5.072, 21.58], [-3.441, 7.91, 21.609], [-0.366, 2.668, 21.562], [-4.349, 5.551, 21.605], [-0.583, 4.38, 23.422], [-4.6, 7.302, 23.533], [-3.714, 4.272, 23.447], [0.343, 1.474, 23.406], [-0.055, 6.709, 23.546], [-4.019, 9.526, 23.461], [-2.577, 6.261, 23.418], [1.516, 3.428, 23.425], [-1.684, 8.627, 23.48], [2.351, 5.832, 23.319], [-2.1, 2.674, 23.451], [-6.078, 5.488, 23.463]]}}, {"contact_face": "(001)", "contact_strains_percent": [-0.4, -6.0], "area_angstrom2": 68.4, "formula": "Al41As39Ni73Si32", "electron_barrier_eV": 0.85, "hole_barrier_eV": 1.14, "interface_energy_J_per_m2": 1.47, "rough_electron_barriers_at_the_semiconductors_upper_and_lower_faces_from_the_field_in_its_middle_eV": [0.76, 0.95], "k_mesh": [4, 4, 1], "largest_force_eV_per_angstrom": 0.115, "relaxation_settled": true, "thickest_mixed_layer_angstrom": 0.2, "contact_atoms": 105, "contact_atoms_over_3.6_angstrom_from_the_semiconductors": 72, "structure_from_the_learned_potential": {"lattice_angstrom": [[4.014, 5.676, 0.0], [-8.028, 5.676, 0.0], [0.358, 1.056, 42.212]], "species": ["Si", "Si", "Si", "Si", "Ni", "Ni", "Ni", "Ni", "Ni", "Ni", "Ni", "Ni", "Si", "Si", "Si", "Si", "Ni", "Ni", "Ni", "Ni", "Ni", "Ni", "Ni", "Ni", "Al", "Al", "Al", "As", "As", "Al", "As", "As", "Al", "As", "As", "Al", "Al", "Al", "As", "Al", "Al", "As", "As", "Al", "As", "Al", "As", "Al", "As", "Al", "As", "Al", "As", "Al", "As", "Al", "As", "Al", "As", "Al", "As", "Al", "As", "Al", "As", "Al", "As", "Al", "As", "Al", "As", "Al", "As", "Al", "As", "Al", "As", "Al", "As", "Al", "As", "Al", "As", "Al", "As", "As", "As", "Al", "As", "Al", "Al", "As", "Al", "Al", "Al", "As", "As", "As", "Al", "As", "Al", "As", "Ni", "Al", "Al", "Ni", "Ni", "Ni", "Ni", "Ni", "Ni", "Ni", "Ni", "Si", "Si", "Si", "Si", "Ni", "Ni", "Ni", "Ni", "Ni", "Ni", "Ni", "Ni", "Si", "Si", "Si", "Si", "Ni", "Ni", "Ni", "Ni", "Ni", "Ni", "Ni", "Ni", "Si", "Si", "Si", "Si", "Ni", "Ni", "Ni", "Ni", "Ni", "Ni", "Ni", "Ni", "Si", "Si", "Si", "Si", "Ni", "Ni", "Ni", "Ni", "Ni", "Ni", "Ni", "Ni", "Si", "Si", "Si", "Si", "Ni", "Ni", "Ni", "Ni", "Ni", "Ni", "Ni", "Ni", "Si", "Si", "Si", "Si", "Ni", "Ni", "Ni", "Ni", "Ni", "Ni", "Ni", "Ni"], "cartesian_positions_angstrom": [[-0.773, 6.7, -16.419], [-6.803, 6.688, -16.411], [-2.796, 3.839, -16.403], [-4.83, 9.532, -16.372], [-2.96, 8.13, -16.077], [-4.864, 5.399, -16.047], [1.188, 5.416, -16.038], [-0.937, 2.42, -16.026], [-3.212, 10.522, -15.222], [-1.278, 4.935, -15.196], [0.724, 7.732, -15.086], [-5.293, 7.732, -15.065], [0.738, 3.493, -14.902], [-1.344, 9.175, -14.873], [-3.434, 6.452, -14.538], [2.481, 6.544, -14.322], [0.63, 1.318, -14.058], [-1.358, 7.12, -13.91], [-3.349, 4.254, -14.042], [2.654, 4.327, -13.965], [-3.406, 8.613, -13.619], [0.529, 5.57, -13.621], [-1.124, 3.046, -13.587], [-5.455, 5.543, -13.55], [-1.702, 5.192, -12.598], [0.868, 7.797, -12.548], [-5.555, 7.857, -12.555], [-3.553, 10.694, -12.542], [0.381, 3.961, -11.928], [-1.913, 8.266, -11.905], [-4.237, 4.469, -11.837], [1.909, 7.116, -10.223], [-7.995, 5.856, -10.178], [-5.936, 7.23, -10.087], [-1.952, 6.989, -9.853], [0.072, 5.519, -9.958], [-4.044, 5.756, -9.787], [-2.024, 2.751, -8.098], [-4.005, 10.026, -8.145], [-5.984, 8.556, -8.032], [-2.033, 8.56, -7.966], [-0.021, 4.172, -7.958], [-4.002, 4.196, -7.957], [-4.014, 5.676, -6.021], [-2.007, 7.095, -6.021], [-8.028, 5.676, -6.021], [-6.021, 7.095, -6.021], [0.0, 5.676, -6.021], [-2.007, 1.419, -6.021], [-2.007, 8.514, -4.014], [-4.014, 4.257, -4.014], [-6.021, 8.514, -4.014], [-4.014, 9.934, -4.014], [-2.007, 2.838, -4.014], [0.0, 4.257, -4.014], [-4.014, 5.676, -2.007], [-2.007, 7.095, -2.007], [0.0, 0.0, -2.007], [-6.021, 7.095, -2.007], [0.0, 5.676, -2.007], [-2.007, 1.419, -2.007], [-2.007, 8.514, 0.0], [-4.014, 4.257, 0.0], [-6.021, 8.514, 0.0], [-4.014, 9.934, 0.0], [-2.007, 2.838, 0.0], [0.0, 4.257, 0.0], [-4.014, 5.676, 2.007], [-2.007, 7.095, 2.007], [-8.028, 5.676, 2.007], [-6.021, 7.095, 2.007], [0.0, 5.676, 2.007], [-2.007, 1.419, 2.007], [-2.007, 8.514, 4.014], [-4.014, 4.257, 4.014], [2.007, 2.838, 4.014], [-4.014, 9.934, 4.014], [-2.007, 2.838, 4.014], [0.0, 4.257, 4.014], [-4.014, 5.676, 6.021], [-2.007, 7.095, 6.021], [-8.028, 5.676, 6.021], [-6.021, 7.095, 6.021], [0.0, 5.676, 6.021], [-2.007, 1.419, 6.021], [-4.045, 4.128, 7.965], [-3.998, 9.968, 8.033], [-6.014, 8.632, 7.891], [0.013, 4.328, 8.112], [-1.969, 2.856, 8.028], [-2.056, 8.418, 8.109], [-5.972, 7.091, 9.736], [-4.07, 5.547, 9.902], [-4.007, 11.489, 9.987], [0.073, 5.68, 10.211], [1.974, 7.296, 10.184], [-2.056, 6.927, 10.171], [-3.966, 9.751, 11.737], [-5.657, 8.022, 11.911], [-4.748, 4.623, 12.161], [-2.787, 2.966, 12.35], [0.678, 4.687, 12.544], [-6.818, 5.867, 12.549], [-2.768, 7.463, 12.545], [-0.749, 1.432, 12.815], [2.792, 4.872, 13.536], [-0.795, 8.388, 13.619], [-3.009, 5.087, 13.619], [-4.85, 6.647, 13.735], [1.128, 2.516, 13.788], [-0.986, 3.74, 13.908], [1.094, 6.718, 13.971], [-2.97, 9.564, 14.071], [-1.063, 6.086, 14.288], [-6.901, 6.05, 14.876], [-4.909, 8.663, 14.934], [-2.914, 3.123, 15.016], [-2.871, 7.321, 15.053], [-0.856, 1.642, 15.256], [1.062, 4.541, 15.263], [-4.886, 4.573, 15.26], [-0.564, 7.668, 16.038], [-4.554, 10.65, 16.085], [-2.408, 5.062, 16.063], [1.396, 2.206, 16.251], [-2.428, 9.122, 16.398], [-0.495, 3.519, 16.459], [-4.387, 6.351, 16.441], [1.571, 6.322, 16.484], [-0.399, 5.602, 17.351], [-4.446, 8.456, 17.27], [-2.458, 2.776, 17.286], [-6.419, 5.606, 17.223], [1.604, 4.203, 17.756], [-2.425, 7.041, 17.658], [-0.428, 1.333, 17.74], [-4.41, 4.17, 17.698], [-2.412, 4.914, 18.514], [-6.433, 7.728, 18.565], [-0.427, 7.724, 18.521], [-4.407, 10.565, 18.515], [-0.523, 3.544, 18.844], [-4.519, 6.387, 18.812], [1.481, 6.401, 18.859], [-2.521, 9.224, 18.793], [-0.776, 5.859, 19.834], [-4.787, 8.708, 19.805], [-2.801, 3.041, 19.796], [-6.794, 5.851, 19.794], [1.122, 4.521, 20.1], [-2.879, 7.357, 20.059], [-0.892, 1.684, 20.103], [-4.892, 4.512, 20.07], [-2.899, 5.235, 20.916], [1.118, 2.391, 20.919], [-0.888, 8.069, 20.919], [3.128, 5.23, 20.924], [-0.894, 3.806, 21.371], [-4.903, 6.656, 21.341], [1.12, 6.66, 21.378], [-2.894, 9.482, 21.336], [-0.881, 5.933, 22.202], [-4.893, 8.778, 22.189], [-2.901, 3.113, 22.184], [-6.9, 5.93, 22.187], [1.218, 4.451, 22.483], [-2.783, 7.278, 22.446], [-0.769, 1.599, 22.467], [-4.813, 4.459, 22.471], [-2.536, 4.972, 23.443], [-6.534, 7.812, 23.436], [-0.516, 7.813, 23.437], [-4.537, 10.641, 23.452], [-0.417, 3.463, 23.76], [-4.419, 6.333, 23.742], [1.602, 6.326, 23.758], [-2.435, 9.138, 23.732], [-0.405, 5.596, 24.564], [-4.451, 8.456, 24.584], [-2.432, 2.783, 24.578], [-6.421, 5.596, 24.538], [1.562, 4.204, 25.009], [-2.42, 7.026, 24.979], [-0.398, 1.34, 24.971], [-4.458, 4.205, 25.01]]}, "structure_relaxed_in_r2scan": {"lattice_angstrom": [[4.014, 5.676, 0.0], [-8.028, 5.676, 0.0], [0.398, 1.025, 42.206]], "species": ["Si", "Si", "Si", "Si", "Ni", "Ni", "Ni", "Ni", "Ni", "Ni", "Ni", "Ni", "Si", "Si", "Si", "Si", "Ni", "Ni", "Ni", "Ni", "Ni", "Ni", "Ni", "Ni", "Al", "Al", "Al", "As", "As", "Al", "As", "As", "Al", "As", "As", "Al", "Al", "Al", "As", "Al", "Al", "As", "As", "Al", "As", "Al", "As", "Al", "As", "Al", "As", "Al", "As", "Al", "As", "Al", "As", "Al", "As", "Al", "As", "Al", "As", "Al", "As", "Al", "As", "Al", "As", "Al", "As", "Al", "As", "Al", "As", "Al", "As", "Al", "As", "Al", "As", "Al", "As", "Al", "As", "As", "As", "Al", "As", "Al", "Al", "As", "Al", "Al", "Al", "As", "As", "As", "Al", "As", "Al", "As", "Ni", "Al", "Al", "Ni", "Ni", "Ni", "Ni", "Ni", "Ni", "Ni", "Ni", "Si", "Si", "Si", "Si", "Ni", "Ni", "Ni", "Ni", "Ni", "Ni", "Ni", "Ni", "Si", "Si", "Si", "Si", "Ni", "Ni", "Ni", "Ni", "Ni", "Ni", "Ni", "Ni", "Si", "Si", "Si", "Si", "Ni", "Ni", "Ni", "Ni", "Ni", "Ni", "Ni", "Ni", "Si", "Si", "Si", "Si", "Ni", "Ni", "Ni", "Ni", "Ni", "Ni", "Ni", "Ni", "Si", "Si", "Si", "Si", "Ni", "Ni", "Ni", "Ni", "Ni", "Ni", "Ni", "Ni", "Si", "Si", "Si", "Si", "Ni", "Ni", "Ni", "Ni", "Ni", "Ni", "Ni", "Ni"], "cartesian_positions_angstrom": [[-0.725, 6.668, -16.465], [-6.757, 6.653, -16.434], [-2.744, 3.808, -16.418], [-4.772, 9.506, -16.412], [-2.932, 8.135, -16.078], [-4.864, 5.38, -16.05], [1.19, 5.415, -16.015], [-0.932, 2.42, -16.01], [-3.194, 10.51, -15.235], [-1.256, 4.942, -15.207], [0.695, 7.738, -15.086], [-5.287, 7.742, -15.087], [0.724, 3.51, -14.843], [-1.366, 9.187, -14.827], [-3.409, 6.448, -14.605], [2.461, 6.558, -14.307], [0.624, 1.304, -14.106], [-1.352, 7.116, -13.9], [-3.356, 4.266, -14.102], [2.692, 4.356, -14.04], [-3.426, 8.562, -13.614], [0.534, 5.557, -13.595], [-1.152, 3.034, -13.614], [-5.419, 5.61, -13.566], [-1.727, 5.167, -12.632], [0.89, 7.794, -12.53], [-5.627, 7.927, -12.566], [-3.505, 10.652, -12.586], [0.323, 3.93, -11.878], [-1.921, 8.254, -11.902], [-4.244, 4.479, -11.857], [1.895, 7.107, -10.2], [-7.997, 5.85, -10.202], [-5.948, 7.236, -10.091], [-1.958, 6.997, -9.84], [0.05, 5.514, -9.949], [-4.052, 5.758, -9.803], [-2.031, 2.752, -8.098], [-4.009, 10.036, -8.142], [-5.986, 8.557, -8.033], [-2.038, 8.568, -7.968], [-0.026, 4.171, -7.942], [-4.003, 4.207, -7.956], [-4.014, 5.676, -6.021], [-2.007, 7.095, -6.021], [-8.028, 5.676, -6.021], [-6.021, 7.095, -6.021], [0.0, 5.676, -6.021], [-2.007, 1.419, -6.021], [-2.007, 8.514, -4.014], [-4.014, 4.257, -4.014], [-6.021, 8.514, -4.014], [-4.014, 9.934, -4.014], [-2.007, 2.838, -4.014], [0.0, 4.257, -4.014], [-4.014, 5.676, -2.007], [-2.007, 7.095, -2.007], [0.0, 0.0, -2.007], [-6.021, 7.095, -2.007], [0.0, 5.676, -2.007], [-2.007, 1.419, -2.007], [-2.007, 8.514, 0.0], [-4.014, 4.257, 0.0], [-6.021, 8.514, 0.0], [-4.014, 9.934, 0.0], [-2.007, 2.838, 0.0], [0.0, 4.257, 0.0], [-4.014, 5.676, 2.007], [-2.007, 7.095, 2.007], [-8.028, 5.676, 2.007], [-6.021, 7.095, 2.007], [0.0, 5.676, 2.007], [-2.007, 1.419, 2.007], [-2.007, 8.514, 4.014], [-4.014, 4.257, 4.014], [2.007, 2.838, 4.014], [-4.014, 9.934, 4.014], [-2.007, 2.838, 4.014], [0.0, 4.257, 4.014], [-4.014, 5.676, 6.021], [-2.007, 7.095, 6.021], [-8.028, 5.676, 6.021], [-6.021, 7.095, 6.021], [0.0, 5.676, 6.021], [-2.007, 1.419, 6.021], [-4.041, 4.123, 7.949], [-3.992, 9.968, 8.022], [-6.014, 8.632, 7.896], [0.018, 4.338, 8.11], [-1.961, 2.86, 8.039], [-2.052, 8.408, 8.121], [-5.975, 7.058, 9.696], [-4.058, 5.529, 9.901], [-4.016, 11.46, 9.997], [0.094, 5.684, 10.234], [1.991, 7.307, 10.204], [-2.058, 6.924, 10.17], [-4.023, 9.749, 11.754], [-5.706, 7.968, 11.88], [-4.772, 4.619, 12.144], [-2.812, 2.997, 12.35], [0.726, 4.677, 12.594], [-6.846, 5.832, 12.599], [-2.784, 7.475, 12.55], [-0.745, 1.473, 12.827], [2.845, 4.944, 13.6], [-0.818, 8.375, 13.616], [-3.005, 5.104, 13.596], [-4.857, 6.633, 13.71], [1.129, 2.534, 13.79], [-0.978, 3.762, 13.936], [1.092, 6.714, 13.972], [-2.961, 9.562, 14.161], [-1.075, 6.105, 14.249], [-6.926, 6.061, 14.873], [-4.914, 8.648, 14.92], [-2.938, 3.135, 14.98], [-2.892, 7.316, 15.065], [-0.853, 1.641, 15.276], [1.066, 4.541, 15.279], [-4.866, 4.578, 15.256], [-0.536, 7.628, 16.003], [-4.53, 10.62, 16.086], [-2.34, 5.038, 16.015], [1.416, 2.189, 16.24], [-2.336, 9.063, 16.433], [-0.434, 3.485, 16.506], [-4.296, 6.277, 16.503], [1.647, 6.261, 16.531], [-0.34, 5.572, 17.337], [-4.397, 8.412, 17.233], [-2.423, 2.739, 17.228], [-6.378, 5.576, 17.181], [1.632, 4.173, 17.855], [-2.387, 7.014, 17.734], [-0.392, 1.326, 17.825], [-4.375, 4.143, 17.751], [-2.35, 4.869, 18.429], [-6.352, 7.667, 18.5], [-0.362, 7.678, 18.444], [-4.329, 10.515, 18.425], [-0.516, 3.54, 18.884], [-4.5, 6.356, 18.852], [1.499, 6.398, 18.897], [-2.488, 9.216, 18.821], [-0.851, 5.909, 19.809], [-4.841, 8.757, 19.775], [-2.87, 3.093, 19.764], [-6.858, 5.888, 19.779], [1.004, 4.606, 20.168], [-2.992, 7.438, 20.119], [-1.014, 1.776, 20.174], [-5.0, 4.587, 20.139], [-2.972, 5.29, 20.851], [1.04, 2.446, 20.841], [-0.964, 8.123, 20.849], [3.046, 5.295, 20.849], [-0.968, 3.864, 21.442], [-4.974, 6.713, 21.41], [1.043, 6.719, 21.448], [-2.97, 9.535, 21.406], [-0.993, 6.012, 22.139], [-5.009, 8.859, 22.11], [-3.016, 3.201, 22.113], [-7.005, 6.006, 22.129], [1.157, 4.496, 22.51], [-2.843, 7.325, 22.472], [-0.826, 1.643, 22.494], [-4.867, 4.502, 22.494], [-2.509, 4.96, 23.422], [-6.501, 7.8, 23.402], [-0.49, 7.797, 23.404], [-4.514, 10.611, 23.41], [-0.332, 3.402, 23.841], [-4.347, 6.281, 23.812], [1.688, 6.269, 23.838], [-2.356, 9.085, 23.801], [-0.358, 5.565, 24.487], [-4.406, 8.426, 24.525], [-2.387, 2.752, 24.503], [-6.386, 5.567, 24.449], [1.619, 4.166, 25.06], [-2.361, 6.983, 25.021], [-0.332, 1.294, 25.0], [-4.395, 4.169, 25.042]]}}], "notes_on_the_results": {"notes": ["the search could add or remove atoms at the chemical potentials given, as if from a reservoir, and the interface energy includes what that gained; had the two crystals been their only source, with pure elements left over, the same cells would give 1.85 J/m², or less if those elements reacted in turn"]}, "run_times": ["structure search with the learned potential PET-MAD, 2 runs (173 to 185 atoms): 1,179 to 1,341 s each on 16 vCPUs (AMD EPYC).", "r²SCAN relaxation in our DFT code, 2 runs (173 to 185 atoms): 205 to 258 s each on 16 vCPUs (AMD EPYC).", "r²SCAN single point in our DFT code (173 atoms): 2,126 s on 16 vCPUs (AMD EPYC).", "r²SCAN single point in our DFT code (185 atoms): 372 s on 60 vCPUs (AMD EPYC)."]}